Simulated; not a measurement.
{"formula": "Ba4ZrAs4", "space_group": "P4_2/nmc", "property": "spin–orbit splittings at the band edges", "method": {"name": "r²SCAN with spin–orbit coupling", "program": "dft", "known_error": "In our tests on 11 semiconductors with no atom heavier than tellurium, r²SCAN's split-off energies were typically 5% under the measured ones (in Carrier and Wei, arXiv:cond-mat/0403409), while its gaps are usually too narrow, and its spin splittings have had only one test against measurement (Sakano et al., arXiv:1205.3005)."}, "notes": ["The bands, and so the gap, were made self-consistent with spin–orbit coupling, with no atom moved.", "The crystal has an inversion, which with time reversal keeps every level twofold, so no band's spins are split.", "Coordinates of k are in the reciprocal axes of the conventional cell.", "The remaining notes are on the crystal's structure and ground state.", "The gap in r²SCAN+rVV10 is typically 20 to 30% too narrow, by our tests."], "values": {"r²SCAN_gap_without_the_coupling_eV": 1.16, "r²SCAN_gap_with_the_coupling_eV": 1.07, "valence_top_at": "Γ", "conduction_bottom_at": "near k = (0.01, 0.01, 0.09)", "valence_spin_splitting_meV": 0, "valence_spin_splitting_coefficient_α_eV_Å": 0, "conduction_spin_splitting_meV": 0, "conduction_spin_splitting_coefficient_α_eV_Å": 0}, "structure": {"origin_choice": 2, "cell": {"a": 9.421, "c": 7.131}, "sites": [["Ba", "8g", 0.25, 0.0254, 0.5838], ["Zr", "2a", 0.75, 0.25, 0.75], ["As", "8g", 0.25, 0.5224, 0.044]], "relaxed_in": "r²SCAN+rVV10", "starting_structure": "a calculated one from the Alexandria database"}, "ground_state": {"method": "r²SCAN+rVV10", "program": "dft", "energy_above_hull_meV_per_atom": 3, "magnetic_order": "none"}, "notes_on_the_results": {"notes": ["Without the coupling, neither edge is a threefold level that lies clear of the other bands, so no split-off energy is given."]}, "run_times": {"this_property": ["r²SCAN single point, 2 runs (18 atoms): 16 s (16 k-points) and 24 s (72 k-points) on 4 vCPUs (AMD EPYC).", "r²SCAN single point with band energies (18 atoms, 16 k-points, bands at 27 k-points): 15 s on 16 vCPUs (AMD EPYC).", "r²SCAN single point with band energies, 3 runs (18 atoms, 16 k-points): from 15 s (bands at 3 k-points) to 18 s (bands at 5 k-points) on 4 vCPUs (AMD EPYC), summing to 50 s.", "r²SCAN+SOC single point with band energies (18 atoms, 16 k-points, with a search for the band edges over many further k-points): 23 s on 16 vCPUs (AMD EPYC).", "Together these used 16 vCPU-minutes."]}}